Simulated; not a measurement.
{"formula": "YRu2Ge2B", "space_group": "P4/mmm", "property": "Bader charges", "method": {"name": "r²SCAN, with Bader's analysis of the density", "program": "our DFT code", "known_error": "In our tests on over 100 crystals, our DFT code's and VASP's mean charges of an element differed by 0.01 e in the median, and by about 0.3 e at most, in perchlorates, where our DFT code's match a calculation with all the electrons."}, "notes": ["A Bader charge is not an oxidation state: in a salt it's usually smaller, and in an alloy it also counts how the atoms share the space.", "Our own script averages the atoms' charges, and gives any maximum of the density on a bond between two like atoms of a non-metal or metalloid to those atoms.", "Electrons between the atoms, as in an electride, count as an atom's unless the density has a maximum there."], "structure": {"cell": {"a": 4.135, "c": 5.447}, "sites": [["Y", "1a", 0, 0, 0], ["Ru", "2e", 0, 0.5, 0.5], ["Ge", "2h", 0.5, 0.5, 0.2213], ["B", "1b", 0, 0, 0.5]], "relaxed_in": "r²SCAN", "starting_structure": "a calculated one from the Alexandria database"}, "values": {"mean_charges_e": {"Y": 1.74, "Ru": -0.37, "Ge": -0.32, "B": -0.36}, "mean_basin_volumes_Å3": {"Y": 15.3, "Ru": 16.5, "Ge": 18.0, "B": 8.8}}, "ground_state": {"method": "r²SCAN", "program": "our DFT code", "energy_above_hull_meV_per_atom": 91, "magnetic_order": "none"}, "run_times": {"this_property": ["Our DFT code, r²SCAN single point with Bader charges (6 atoms, 972 k-points): 28 s on 4 vCPUs (Intel Xeon)."]}}